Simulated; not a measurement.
{"formula": "Li2SrGeS4", "space_group": "I-42m", "property": "lattice thermal conductivity", "of": {"temperature_K": 300}, "method": {"name": "the phonons' Boltzmann equation with three-phonon, four-phonon and isotope scattering, and wave-like tunnelling between branches, on forces from r²SCAN", "program": "The DFT code, phono3py 4.13 and FourPhonon 1.3, with our own scripts for the force constants", "known_error": "In our test of r²SCAN near 300 K on 44 crystals that are bonded in three dimensions, it lay typically 13% above single crystals' measured values and 50% above polycrystals', and one in ten was off by a factor of 2."}, "notes": ["The conductivity is a mean over directions, for the perfect lattice as it is at 0 K, whether or not that survives to this temperature.", "The force constants were fitted to the forces in 140 randomly displaced supercells, with Born charges found by perturbation theory with r²SCAN.", "The strongest bonds set the cubic forces' share, which says little of a loosely held atom.", "The carriers' medians are weighted by the heat that each mode carries, and that of the free path needn't be the product of the other two. These medians follow whichever modes still carry the heat, so more scattering can raise them.", "Branches are counted from the lowest at each wavevector.", "The phonons' mesh has 1,458 wavevectors, and a listed mode's share of the heat is that of all its equivalent wavevectors together. The modes nearest Γ also stand for the longer waves that the mesh misses, so their shares, and those of the lowest frequencies, depend on the mesh.", "Tunnelling between branches is in the conductivity, and is left out of the shares of the heat and of the medians.", "The grains' walls are taken to scatter every phonon. The values by axis within one grain have the bulk crystal's tunnelling.", "Wavevectors q are in the reciprocal axes of the conventional cell.", "The remaining notes are on the crystal's structure and ground state.", "The gap in r²SCAN is typically 20 to 30% too narrow, by our tests."], "values": {"conductivity_W_per_m_K": 3.3, "conductivity_by_axis_W_per_m_K": {"a": 3.6, "b": 3.6, "c": 2.8}, "isotopically_pure_conductivity_W_per_m_K": 3.4, "conductivity_in_100_nm_grains_W_per_m_K": 2.5, "conductivity_by_axis_within_one_100_nm_grain_W_per_m_K": {"a": 2.7, "b": 2.7, "c": 2.0}, "frequency_below_which_heat_is_carried_in_100_nm_grains_cm-1": {"50%": 69, "90%": 190}, "percent_of_heat_by_the_lowest_three_branches_in_100_nm_grains": 71, "lattice_thermal_diffusivity_mm2_per_s": 1.9, "isochoric_heat_capacity_MJ_per_m3_K": 1.74, "heat_carriers": {"median_free_path_nm": 21, "median_speed_km_per_s": 2.6, "median_lifetime_ps": 8.0, "percent_of_heat_capacity_that_carries_half_the_heat": 1.5}, "frequency_below_which_heat_is_carried_cm-1": {"50%": 62, "90%": 175}, "percent_of_heat_by_frequency_cm-1": {"0 to 25": 16, "25 to 50": 23, "50 to 75": 28, "75 to 100": 13, "100 to 125": 3, "125 to 150": 4, "150 to 175": 3, "175 to 200": 4, "200 to 225": 3, "over 225": 3}, "percent_of_heat_by_branch": {"1": 24, "2": 29, "3": 25, "4": 2, "5": 1, "6": 1, "7 to 24": 18}, "modes_that_carry_the_most_heat": [{"branch": 3, "at": "q = (1/9, 0, 0)", "equivalent_wavevectors": 4, "frequency_cm-1": 30, "speed_km_per_s": 5.3, "lifetime_ps": 31, "percent_of_heat": 3.6}, {"branch": 2, "at": "q = (1/9, 0, 0)", "equivalent_wavevectors": 4, "frequency_cm-1": 17, "speed_km_per_s": 2.9, "lifetime_ps": 78, "percent_of_heat": 2.7}, {"branch": 3, "at": "q = (1/9, 0, 1/9)", "equivalent_wavevectors": 8, "frequency_cm-1": 38, "speed_km_per_s": 5.1, "lifetime_ps": 15, "percent_of_heat": 2.5}, {"branch": 2, "at": "q = (1/9, 0, 1/9)", "equivalent_wavevectors": 8, "frequency_cm-1": 23, "speed_km_per_s": 3.1, "lifetime_ps": 30, "percent_of_heat": 1.9}, {"branch": 2, "at": "q = (1/9, 1/9, 1/9)", "equivalent_wavevectors": 8, "frequency_cm-1": 28, "speed_km_per_s": 3.0, "lifetime_ps": 35, "percent_of_heat": 1.9}, {"branch": 1, "at": "q = (0, 0, 1/9)", "equivalent_wavevectors": 2, "frequency_cm-1": 14, "speed_km_per_s": 2.9, "lifetime_ps": 130, "percent_of_heat": 1.9}, {"branch": 2, "at": "q = (0, 0, 1/9)", "equivalent_wavevectors": 2, "frequency_cm-1": 14, "speed_km_per_s": 2.9, "lifetime_ps": 130, "percent_of_heat": 1.9}, {"branch": 1, "at": "q = (1/9, 0, 1/9)", "equivalent_wavevectors": 8, "frequency_cm-1": 19, "speed_km_per_s": 2.6, "lifetime_ps": 36, "percent_of_heat": 1.7}], "heat_capacity_weighted_anharmonic_linewidth_percent_of_frequency": 2.1, "cubic_forces_at_classical_thermal_displacements_percent_of_harmonic": 17, "four_phonon_percent_of_heat_carrying_phonons_scattering": 7, "tunnelling_percent_of_conductivity": 5}, "structure": {"cell": {"a": 6.56, "c": 7.822}, "sites": [["Li", "4d", 0, 0.5, 0.25], ["Sr", "2a", 0, 0, 0], ["Ge", "2b", 0, 0, 0.5], ["S", "8i", 0.1959, 0.1959, 0.3379]], "relaxed_in": "r²SCAN", "starting_structure": "a measured one from the Crystallography Open Database"}, "ground_state": {"method": "r²SCAN", "program": "dft", "energy_above_hull_meV_per_atom": 0, "magnetic_order": "none"}, "notes_on_the_results": {"notes": ["The conductivity would be 8% higher without four-phonon scattering, and 1% lower in the relaxation-time approximation.", "Our own correction for the longest sound waves, which phono3py's mesh samples poorly, gives 10% of the conductivity.", "Tunnelling isn't calculated again for the mean values without four-phonon scattering, with one isotope of each element and in grains, but is held at 0.15 W/(m K).", "By the fitted force constants, the lowest optical mode at Γ is 108 cm⁻¹, moving the atoms mostly perpendicular to c, with 59% of its kinetic energy on Sr, 28% on S and 11% on Ge; and the lowest mode of the waves that double the cell, at q = (1/2, 1/2, 0), is 69 cm⁻¹, moving the atoms mostly perpendicular to c, with 76% of its kinetic energy on Sr and 20% on S.", "A separate calculation of its harmonic spectrum, by frozen waves, found no imaginary mode at its own wavevectors."]}, "run_times": {"this_property": ["Drawing of randomly displaced supercells: 1 s on 4 vCPUs (AMD EPYC).", "r²SCAN single point, 52 runs: from 8 s (24 atoms, 36 k-points) to 18 s (40 atoms, 16 k-points) on 16 vCPUs, summing to 9.6 min.", "r²SCAN single point, 92 runs: from 9 s (24 atoms, 12 k-points) to 35 s (40 atoms, 2×2×2 k-mesh) on 4 vCPUs (AMD EPYC), summing to 30 min.", "r²SCAN DFPT permittivity and Born charges with their ground state (8 atoms, 5×5×5 k-mesh, further k-points of its own for the field's response): 10 s on 16 vCPUs (AMD EPYC).", "phono3py and FourPhonon, phonon Boltzmann transport with three-phonon scattering and randomly sampled four-phonon processes, after a fit of force constants to given forces (8 atoms, 1,458 three-phonon q-points): 3.8 min on 16 vCPUs (Intel Xeon).", "Together these used 5.6 vCPU-hours."]}}